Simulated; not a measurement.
{"formula": "Cs3K2CuSb2", "space_group": "R-3m", "property": "Bader charges", "method": {"name": "r²SCAN+rVV10, with Bader's analysis of the density", "program": "our DFT code", "known_error": "In our tests on over 100 crystals, our DFT code's and VASP's mean charges of an element differed by 0.01 e in the median, and by about 0.3 e at most, in perchlorates, where our DFT code's match a calculation with all the electrons."}, "notes": ["A Bader charge is not an oxidation state: in a salt it's usually smaller, and in an alloy it also counts how the atoms share the space.", "Our own script averages the atoms' charges, and gives any maximum of the density on a bond between two like atoms of a non-metal or metalloid to those atoms.", "The values leave out spin–orbit coupling.", "The remaining notes are on the crystal's structure and ground state.", "The gap in r²SCAN+rVV10 is typically 20 to 30% too narrow, by our tests.", "With spin–orbit coupling a gap in r²SCAN+rVV10 is usually too narrow, so it needn't be nearer the real one than the gap without."], "structure": {"cell": {"a": 6.176, "c": 28.264}, "sites": [["Cs", "3a", 0, 0, 0], ["Cs", "6c", 0, 0, 0.142], ["K", "6c", 0, 0, 0.2854], ["Cu", "3b", 0, 0, 0.5], ["Sb", "6c", 0, 0, 0.4118]], "relaxed_in": "r²SCAN+rVV10", "starting_structure": "a calculated one from the Open Quantum Materials Database"}, "values": {"mean_charges_e": {"Cs": 0.66, "K": 0.73, "Cu": -0.31, "Sb": -1.56}, "mean_basin_volumes_Å3": {"Cs": 39.5, "K": 24.1, "Cu": 23.9, "Sb": 60.4}}, "ground_state": {"method": "r²SCAN+rVV10", "program": "our DFT code", "energy_above_hull_meV_per_atom": 0, "magnetic_order": "none"}, "run_times": {"this_property": ["Our DFT code, r²SCAN+rVV10 single point with Bader charges (8 atoms, 196 k-points): 45 s on 4 vCPUs (Intel Xeon)."]}}